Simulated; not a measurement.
{"property": "core-level binding energies and their shifts (XPS)", "molecule": "PhSH", "molecule_name": "benzenethiol", "structure_from": "One conformer of a single free molecule, which r²SCAN+rVV10 in our DFT code relaxed from the learned potential OrbMol's. Some such vapours are largely dimers, and some of these compounds may never have been made.", "series": ["Core levels of H2S and the thiols, RSH, as free molecules, changing the group R", "Core levels of substituted benzenes, as free molecules, changing the substituent"], "definition": "A binding energy is the energy that takes one electron out of that atom's core shell, with the other electrons relaxed and the nuclei held, as in the main line of an X-ray photoelectron spectrum (XPS). It counts from the vacuum level. A shift is this line less the other, so that a positive one is a higher binding energy. Its initial-state part is the change in the depth of the shell's Kohn–Sham level without a hole, and its final-state part is the rest, which is negative where the hole is better screened. Satellites, multiplets and vibrations are left out.", "method": "Plane-wave PAW DFT in VASP 6.6.1, in r²SCAN, HSE06, RPBE and PBEsol, all on that one structure, with a cutoff of 450 eV, real-space projectors, Gaussian smearing of 0.05 eV and a cube 16 Å wide, with the Coulomb kernel cut off. The PAW files are S_GW, C and H. Each energy is the difference of two self-consistent total energies, with and without the hole (ΔSCF). The hole is spherical and has no spin, and the rest of the core is frozen. The runs have no spin. The electron leaves the molecule. With a hole the bands' fillings are held, with few or no empty bands, so VASP's warnings of too few bands and of their order are expected. The energy is minimised until a step gains under 3 meV, or for at most 40 steps (twice, if those still gain over 30), in PBEsol from the ground state's orbitals, and then in each other functional from the last one's. That aims at the state which grows out of the ground state, though where the hole pulls an empty level down, electrons can drift into it. Charges are Bader's, from critic2, and count the hole's own. They're only a rough guide to a shift, since a hole makes its atom's basin swell, and the border between two atoms of one element moves easily.", "scale": "The calculation gives only differences, so each functional is made to match one measured line of each element, which no shift depends on: S 2p3/2 at 170.2 eV in H2S gas (as given by Jolly, 1980); C 1s at 290.84 eV in CH4 gas (as given by Wang and Chong, 2025).", "known_errors": "Our lab check was on free molecules. r²SCAN missed 90 measured shifts between two gases or two atoms of one by 0.14 eV on average, or 7% of their mean size (HSE06 by 0.16 eV, RPBE by 0.21 eV and PBEsol by 0.17 eV), and by 0.8 at most, and had the right sign in 86 of the 86 of 0.2 eV or more. That met our own marks. On the molecules by which we chose the PAW files, r²SCAN's shifts differed on average from those of all-electron PySCF, whose whole core relaxes, by 0.29 eV for S (6%; 6 molecules; 0.05 eV in the final-state part alone) and 0.05 eV for C (1%; 10 molecules; 0.03 eV in the final-state part alone). A line also depends on its structure: bonds 0.02 Å shorter moved one molecule's Hf 4f by 0.22 eV.", "second_code": "PySCF repeated the shifts on the same structures, also with a spherical hole that has no spin, but always in the line's own shell, and with the whole core relaxed. Its r²SCAN has all electrons, scalar relativity (X2C), and Dyall's triple-zeta basis, with its core functions on the hole's atom. That missed 84 of our check's measured shifts by 0.14 eV on average, or 7%, where VASP's r²SCAN missed them by 0.13.", "lines": [{"line": "S 2p3/2", "atom": "S1", "which_is": "S bonded to H and C", "atoms_like_it_with_itself": 1, "bond_lengths_ang": {"H": [1.34], "C": [1.76]}, "binding_energy_eV": {"r²SCAN": 169.41, "HSE06": 169.42, "RPBE": 169.35, "PBEsol": 169.44}, "shifts": [{"from": "free H2S's S bonded to 2 H", "eV": {"r²SCAN": -0.79, "HSE06": -0.78, "RPBE": -0.85, "PBEsol": -0.76}, "initial-state_part_in_r²SCAN_eV": 0.12, "final-state_part_in_r²SCAN_eV": -0.91}], "that_shift_in_PySCF": {"eV": {"r²SCAN": -0.79}}, "in_r²SCAN": {"bader_charge_without_and_with_the_hole_e": [0.11, 0.03]}}, {"line": "C 1s", "atom": "C2", "which_is": "C bonded to 2 C and S", "atoms_like_it_with_itself": 1, "bond_lengths_ang": {"C": [1.4, 1.4], "S": [1.76]}, "binding_energy_eV": {"r²SCAN": 291.15, "HSE06": 291.21, "RPBE": 291.02, "PBEsol": 291.25}, "shifts": [{"from": "free CH4's C bonded to 4 H", "eV": {"r²SCAN": 0.31, "HSE06": 0.37, "RPBE": 0.18, "PBEsol": 0.41}, "initial-state_part_in_r²SCAN_eV": 1.92, "final-state_part_in_r²SCAN_eV": -1.61}], "that_shift_in_PySCF": {"eV": {"r²SCAN": 0.29}}, "in_r²SCAN": {"bader_charge_without_and_with_the_hole_e": [-0.23, -1.25]}}, {"line": "C 1s", "atom": "C3", "which_is": "C bonded to H and 2 C", "atoms_like_it_with_itself": 2, "bond_lengths_ang": {"H": [1.08], "C": [1.39, 1.4]}, "binding_energy_eV": {"r²SCAN": 290.24, "HSE06": 290.3, "RPBE": 290.14, "PBEsol": 290.32}, "shifts": [{"from": "free CH4's C bonded to 4 H", "eV": {"r²SCAN": -0.6, "HSE06": -0.54, "RPBE": -0.7, "PBEsol": -0.52}, "initial-state_part_in_r²SCAN_eV": 0.93, "final-state_part_in_r²SCAN_eV": -1.53}], "that_shift_in_PySCF": {"eV": {"r²SCAN": -0.62}}, "in_r²SCAN": {"bader_charge_without_and_with_the_hole_e": [0.03, -1.21]}}, {"line": "C 1s", "atom": "C4", "which_is": "C bonded to H and 2 C", "atoms_like_it_with_itself": 2, "bond_lengths_ang": {"H": [1.08], "C": [1.39, 1.39]}, "binding_energy_eV": {"r²SCAN": 290.36, "HSE06": 290.42, "RPBE": 290.25, "PBEsol": 290.42}, "shifts": [{"from": "free CH4's C bonded to 4 H", "eV": {"r²SCAN": -0.48, "HSE06": -0.42, "RPBE": -0.59, "PBEsol": -0.42}, "initial-state_part_in_r²SCAN_eV": 0.93, "final-state_part_in_r²SCAN_eV": -1.41}], "that_shift_in_PySCF": {"eV": {"r²SCAN": -0.49}}, "in_r²SCAN": {"bader_charge_without_and_with_the_hole_e": [-0.04, -1.23]}}, {"line": "C 1s", "atom": "C5", "which_is": "C bonded to H and 2 C", "atoms_like_it_with_itself": 1, "bond_lengths_ang": {"H": [1.08], "C": [1.39, 1.39]}, "binding_energy_eV": {"r²SCAN": 290.09, "HSE06": 290.15, "RPBE": 289.99, "PBEsol": 290.16}, "shifts": [{"from": "free CH4's C bonded to 4 H", "eV": {"r²SCAN": -0.75, "HSE06": -0.69, "RPBE": -0.85, "PBEsol": -0.68}, "initial-state_part_in_r²SCAN_eV": 0.78, "final-state_part_in_r²SCAN_eV": -1.53}], "that_shift_in_PySCF": {"eV": {"r²SCAN": -0.76}}, "in_r²SCAN": {"bader_charge_without_and_with_the_hole_e": [0.05, -1.25]}}], "agreement_of_the_functionals": {"shifts_whose_sign_they_agree_on": 5, "shifts_whose_sign_they_disagree_on": 0, "their_mean_span": "0.17 eV, or 29% of the shifts' mean size"}, "structure": {"about": "In Å. The atoms with lines are numbered.", "atoms": ["S1 0.00 0.00 0.00", "C2 -1.70 0.38 -0.30", "C3 -2.11 1.69 -0.07", "C4 -3.44 2.05 -0.29", "C5 -4.35 1.10 -0.74", "C -2.62 -0.57 -0.75", "C -3.94 -0.20 -0.97", "H -0.07 -1.30 -0.33", "H -2.30 -1.59 -0.93", "H -4.64 -0.95 -1.32", "H -5.39 1.38 -0.91", "H -3.75 3.07 -0.11", "H -1.40 2.43 0.28"]}, "run_times": ["a molecule's ground state and core hole in PySCF, in r²SCAN, 5 runs (13 atoms): 136 to 218 s each on 16 vCPUs (AMD EPYC, Intel Xeon)."]}